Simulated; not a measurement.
{"formula": "Ba3Ag2In", "space_group": "Cmmm", "property": "orbital make-up of the electronic states", "method": {"name": "r²SCAN, with Löwdin's projections of the states", "program": "our DFT code", "known_error": "In our tests on 61 crystals, our DFT code and VASP agreed within 0.05 eV on a centre and 1 point on a share nine times in ten, but another choice of orbitals often changes a share by 10 to 60% of itself, and typically moves a centre by 0.1 eV, or by 0.3 for an early metal's d and 0.7 for a metal's p."}, "notes": ["Our DFT code projects the states on free atoms' orbitals, made orthogonal by Löwdin's method, and our own script averages over energy, so counts and shares are approximate.", "A shell's centre is the mean energy of the middle 80% of its filled states, over all its element's atoms, and its marks are the means around their 10% and 90% points. Its count includes its share of the bonds, so a formally empty shell has one too.", "Energies are from the Fermi level, and states are counted down to −12 eV, or −17 for Ba 5p, In 5s and In 5p. A shell may have gaps between its marks, so its centre is a mean and needn't be a level. Weight in a distant band can pull a mark far out, and the centre too.", "Densities of states are of both spins, and are converged to about 5%, except beside narrow peaks and in dips. Those at the Fermi level are averaged over about 0.1 eV, so beside a steep edge they take in its tail.", "The rest of the states lies in shells that aren't named, such as most elements' outer s, or in no orbital, as between the atoms. Most metals' empty p shells aren't projected on, so their neighbours' counts and shares take in part of that weight.", "The empty d shell of Ba is projected on for the shares, and not for the counts.", "The d shell of Ba is wide enough to take in part of the neighbours' states, so its weight at the Fermi level can be too high.", "These states are calculated without spin–orbit coupling, which would split Ba 5p and In 5p."], "values": {"filled_shells": {"Ba 5p": {"electrons_per_atom": 6.0, "centre_eV": -14.25, "lower_mark_eV": -14.6, "upper_mark_eV": -14.0}, "Ag 4d": {"electrons_per_atom": 9.9, "centre_eV": -4.74, "lower_mark_eV": -4.9, "upper_mark_eV": -4.6}, "In 5s": {"electrons_per_atom": 1.7, "centre_eV": -5.0, "lower_mark_eV": -5.7, "upper_mark_eV": -3.4}, "In 5p": {"electrons_per_atom": 3.1, "centre_eV": -0.9, "lower_mark_eV": -4.7, "upper_mark_eV": -0.2}}, "states_at_the_fermi_level_per_eV_per_atom": 0.63, "mean_states_per_eV_per_atom_in_ranges_from_the_fermi_level": {"−1.5 to 0 eV": 0.54, "−0.3 to 0 eV": 0.58, "0 to 0.3 eV": 0.71, "0 to 1.5 eV": 0.8}, "shares_at_the_fermi_level_percent": {"Ba 5d": 53, "In 5p": 22, "Ag 4d": 1, "In 5s": 1, "the rest": 23}, "states_at_the_fermi_level_per_eV_per_atom_of_its_element": {"Ba 5d": 0.67, "Ag 4d": 0.022, "In 5s": 0.037, "In 5p": 0.81}}, "structure": {"cell": {"a": 5.924, "b": 17.716, "c": 4.081}, "sites": [["Ba", "2a", 0, 0, 0], ["Ba", "4i", 0, 0.3299, 0], ["Ag", "4j", 0, 0.161, 0.5], ["In", "2c", 0.5, 0, 0.5]], "relaxed_in": "r²SCAN", "starting_structure": "a calculated one from the Alexandria database"}, "ground_state": {"method": "r²SCAN", "program": "our DFT code", "energy_above_hull_meV_per_atom": 38, "magnetic_order": "none"}, "notes_on_the_results": {"notes": ["Within 1.5 eV of the Fermi level the density of states, per eV and atom and averaged over about 0.1 eV, is highest (1.16) at +1.15 eV. It stays above half of that from −0.13 to +1.38 eV. Within 1.5 eV of the Fermi level it is lowest (0.16) at the lower end of that range."]}, "run_times": {"this_property": ["Our DFT code, r²SCAN single point with density of states, 2 runs (6 atoms, 441 k-points, 2,304-point k-mesh for the density of states): 30 to 35 s each on 16 vCPUs (AMD EPYC).", "Of these, the runs added for the analysis of the shells (methods run: r²SCAN) used 9.3 vCPU-minutes.", "Of these, the runs added for the analysis of the Fermi level (methods run: r²SCAN) used 8.0 vCPU-minutes.", "A calculation may also rest on runs that weren't added for it."]}}